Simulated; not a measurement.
{"formula": "Rb2U3Po6", "space_group": "C2/m", "property": "relaxed structure and formation energy", "method": {"name": "r²SCAN+rVV10", "program": "dft", "known_error": "On compounds of Pa to Cm in our tests, with or without rVV10, it missed over 50 measured formation enthalpies by 0.07 to 0.08 eV per atom and 147 volumes by 2.2% on average. Its competing phases and elements may have used any of our builds. Put on one zero, their energies agreed within 0.13 meV per atom in nine of ten, but about one magnetic run in fifty ended in another state."}, "notes": ["DFT took every step of the relaxation. No distortion of lower symmetry was looked for, except any that an order of spins or orbitals brings, so the crystal may be unstable against one.", "The values with spin–orbit coupling rest on a further run, with no atom moved and the spins started along c. All the others leave it out. With Pa to Cm we haven't tested the coupling's effect on the formation energy against measurement, and it can differ much between functionals and between programs.", "The hull is built from a list of measured and predicted phases of these elements, in the same method. Most of those were relaxed by a learned potential and then loosely by DFT, which in a few left the potential's cell as it was.", "In our tests the cohesive energies of Th to Cm missed by up to 1 eV per atom.", "Without spin–orbit coupling, which lowers free atoms of Tl, Pb, Bi and Po, the cohesive energy is too high.", "The density takes Po's mass number as 209.", "The states at the Fermi level are averaged over about 0.1 eV.", "A label such as U1 counts that element's sites, in the structure's order.", "Our list of phases has no other structure of this formula, so none was compared.", "Nearly all the compounds of Po from which the hull is built are copies of like elements' compounds, so a missing competing phase is likelier than usual.", "A partly filled 5f shell has several states in r²SCAN, and a calculation can end in one that is up to 0.1 eV per atom above the lowest, with another gap and another ranking of the magnetic orders. In our tests, r²SCAN's volumes for metals with moments on uranium ran from 4% too small to 7% too large.", "The moments on uranium are the spins alone, without the orbital moment, which opposes the spin and is usually as large or larger. The real moments on uranium, and their order, may be quite different, and in many such metals they vanish.", "DFT can miss strong correlation in the 5f bands of uranium, so the real states at the Fermi level may be quite different.", "r²SCAN+rVV10 can give a metal moments that are too large, or that the real one lacks, and can choose the wrong order."], "caution": "Some of these results are doubtful; see the notes after them.", "structure": {"cell": {"a": 7.891, "b": 13.607, "c": 9.259, "beta": 106.59}, "sites": [["Rb", "4g", 0, 0.1661, 0], ["U", "2c", 0, 0, 0.5], ["U", "4h", 0, 0.332, 0.5], ["Po", "4i", 0.2682, 0, 0.291], ["Po", "8j", 0.2386, 0.1646, 0.7107]], "relaxed_in": "r²SCAN+rVV10", "before_relaxation": {"source": "a guess, made by putting other elements into another crystal's structure, with its cell estimated from like compounds, by learned potentials and a fit to DFT's volumes", "space_group": "C2/m", "cell": {"a": 7.994, "b": 13.847, "c": 9.467, "beta": 106.36}, "sites": [["Rb", "4g", 0, 0.1667, 0], ["U", "2c", 0, 0, 0.5], ["U", "4h", 0, 0.3331, 0.5], ["Po", "4i", 0.2659, 0, 0.2969], ["Po", "8j", 0.2346, 0.1665, 0.7033]]}}, "values": {"formation_energy_eV_per_atom": -0.879, "energy_above_hull_meV_per_atom": 23, "cohesive_energy_eV_per_atom": 4.0, "band_gap_eV": 0.0, "states_at_fermi_level_per_eV_per_atom": 0.43, "unenhanced_sommerfeld_coefficient_mJ_per_K2_per_mol_of_atoms": 1.01, "density_g_per_cm3": 7.46, "volume_Å3_per_atom": 43.31, "magnetic_order": "ferromagnetic", "kind_of_order_is_decided_in_this_method": false, "net_moment_μB_per_formula_unit": 8.0, "formation_energy_with_spin_orbit_eV_per_atom": -0.778, "band_gap_with_spin_orbit_eV": 0.0, "states_at_fermi_level_with_spin_orbit_per_eV_per_atom": 0.35, "dimensions_of_bonding": 3, "is_polar": false, "nearest_neighbours_Å": {"U–Po": 3.2, "Rb–Po": 3.68}, "neighbours": {"Rb": "6 Po (2 at 3.68 and 4 at 3.69 Å) and 3 Rb (1 at 4.52 and 2 at 4.56 Å)", "U1": "6 Po (4 at 3.20 and 2 at 3.25 Å) [octahedron]", "U2": "6 Po (2 at 3.21, 2 at 3.22 and 2 at 3.23 Å) [octahedron]", "Po1": "3 U (2 at 3.21 and 1 at 3.25 Å) and 2 Rb at 3.69 Å", "Po2": "3 U (1 at 3.20, 1 at 3.22 and 1 at 3.23 Å) and 2 Rb at 3.68 and 3.69 Å"}, "lowest_mixture_of_other_formulas": [{"formula": "RbUPo2", "space_group": "R-3m", "share_of_atoms": 0.727, "formation_energy_eV_per_atom": -0.971, "structure_is_by_analogy": true}, {"formula": "UPo2", "space_group": "Immm", "share_of_atoms": 0.273, "formation_energy_eV_per_atom": -0.718, "structure_is_by_analogy": true}], "energy_above_that_mixture_meV_per_atom": 23}, "notes_on_the_results": {"notes": ["The formation energy is relative to bcc Rb, α-U and simple cubic Po.", "The relaxed crystal is itself among the listed phases, one built by analogy with a form of Rb₂U₃Te₆.", "Polonium and uranium have no stable isotopes, so this crystal is radioactive.", "The magnetic order is undecided, since the lowest states are too close to rank with confidence."]}, "run_times": {"relaxation_and_ground_state": ["r²SCAN+rVV10 single point (11 atoms, 3×3×3 k-mesh, spin-polarised): 5.7 min on 4 vCPUs (Intel Xeon).", "r²SCAN+rVV10 single point, 16 runs (light settings): from 36 s (11 atoms, 84 k-points) to 39 min (22 atoms, 40 k-points, spin-polarised) on 16 vCPUs, summing to 1.8 h.", "r²SCAN+rVV10 single point, 3 runs (spin-polarised): from 37 min (44 atoms, 24 k-points, light settings) to 4.2 h (44 atoms, 60 k-points) on 32 vCPUs (Intel Xeon), summing to 8.0 h.", "r²SCAN+rVV10 relaxation, with its SCF unconverged, 5 runs (spin-polarised): from 6.3 min (11 atoms, 80 k-points) to 22 min (22 atoms, 120 k-points) on 16 vCPUs (Intel Xeon), summing to 78 min.", "r²SCAN+rVV10 relaxation, 2 runs (11 atoms, spin-polarised): 34 min (192 k-points, 6 steps) and 94 min (80 k-points, 18 steps) on 16 vCPUs (Intel Xeon).", "r²SCAN+rVV10 relaxation, 2 runs (spin-polarised): 36 min (11 atoms, 240 k-points, 5 steps) and 98 min (22 atoms, 120 k-points, 6 steps) on 32 vCPUs (Intel Xeon).", "r²SCAN+rVV10 relaxation, unfinished, 2 runs (spin-polarised): 5.0 h (44 atoms, 24 k-points) and 5.0 h (22 atoms, 48 k-points) on 32 vCPUs (Intel Xeon).", "r²SCAN+rVV10 single point, with its SCF unconverged (44 atoms, 60 k-points, spin-polarised): 28 min on 32 vCPUs (Intel Xeon).", "r²SCAN+rVV10 single point, with its SCF unconverged (22 atoms, 120 k-points, spin-polarised): 33 min on 16 vCPUs (Intel Xeon).", "r²SCAN+rVV10 single point with band energies, with its SCF unconverged, 3 runs (11 atoms, 240 k-points, spin-polarised): from 8.2 min (bands at 15 k-points) to 11 min (bands at 47 k-points) on 16 vCPUs (Intel Xeon), summing to 29 min.", "r²SCAN+rVV10 single point with band energies, 3 runs (11 atoms, 240 k-points, spin-polarised): from 5.5 min (bands at 47 k-points) to 11 min (bands at 160 k-points) on 32 vCPUs, summing to 22 min.", "r²SCAN+rVV10 single point with density of states (11 atoms, 45 k-points, 360-point k-mesh for the density of states, spin-polarised): 2.9 min on 16 vCPUs (Intel Xeon).", "r²SCAN+rVV10+SOC single point with density of states (11 atoms, 45 k-points, 360-point k-mesh for the density of states): 18 min on 16 vCPUs (Intel Xeon).", "Together these used 781 vCPU-hours."]}}